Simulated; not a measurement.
{"formula": "Zn2HfF8", "space_group": "C2/m", "property": "spin–orbit splittings at the band edges", "method": {"name": "r²SCAN with spin–orbit coupling", "program": "dft", "known_error": "In our tests on 11 semiconductors with no atom heavier than tellurium, r²SCAN's split-off energies were typically 5% under the measured ones (in Carrier and Wei, arXiv:cond-mat/0403409), while its gaps are usually too narrow, and its spin splittings have had only one test against measurement (Sakano et al., arXiv:1205.3005)."}, "notes": ["The bands, and so the gap, were made self-consistent with spin–orbit coupling, with no atom moved.", "The crystal has an inversion, which with time reversal keeps every level twofold, so no band's spins are split.", "Coordinates of k are in the reciprocal axes of the conventional cell.", "The remaining notes are on the crystal's structure and ground state.", "The gap of a halide in r²SCAN is typically 25 to 35% too narrow, by our tests."], "structure": {"cell": {"a": 9.334, "b": 6.955, "c": 4.278, "beta": 93.53}, "sites": [["Zn", "4i", 0.3811, 0, 0.7242], ["Hf", "2a", 0, 0, 0], ["F", "4i", 0.1724, 0, 0.7438], ["F", "4i", 0.4036, 0, 0.2423], ["F", "8j", 0.1007, 0.2097, 0.248]], "relaxed_in": "r²SCAN", "starting_structure": "a calculated one from the Alexandria database"}, "values": {"r²SCAN_gap_without_the_coupling_eV": 5.47, "r²SCAN_gap_with_the_coupling_eV": 5.47, "valence_top_at": "near k = (0.62, 0.04, 0.44)", "conduction_bottom_at": "Γ", "valence_spin_splitting_meV": 0, "valence_spin_splitting_coefficient_α_eV_Å": 0, "conduction_spin_splitting_meV": 0, "conduction_spin_splitting_coefficient_α_eV_Å": 0}, "ground_state": {"method": "r²SCAN", "program": "dft", "energy_above_hull_meV_per_atom": 68, "magnetic_order": "none"}, "notes_on_the_results": {"notes": ["Without the coupling, neither edge is a threefold level that lies clear of the other bands, so no split-off energy is given."]}, "run_times": {"this_property": ["r²SCAN+SOC single point with band energies (11 atoms, 64 k-points, with a search for the band edges over many further k-points): 13 s on 16 vCPUs (AMD EPYC)."]}}